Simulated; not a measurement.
{"material": "Pd₂Al", "family": "alloyed compounds of solder joints and wire bonds", "design": {"compound": "Pd2Al", "pad_additive": "none", "pad_percent": 20, "solder_additive": "none", "solder_percent": 20}, "formula": "Pd2Al", "started_from": "a structure of the plain compound from a list of calculated crystals, which a learned potential may have relaxed", "space_group_of_that_start": "Pnma", "method": "r²SCAN, at 0 K, with the cell and atoms relaxed and without spin–orbit coupling", "check_against_measurements": {"summary": "For plain compounds the change of volume passed its check against diffraction, where differences between two missed by 1.6 percentage points (root mean square, 106 crystals), or 2.1 for those of Fe and Co (19). So did an additive's effect on it in alloys without Fe or Co, missing by 0.8 in 10 series. The heat was compared with calorimetry on 52 crystals, and on 11 additions, whose effects it missed by 3.7 kJ for each mole of atoms, against a bar of 2.5, and the energy above rivals is unchecked.", "properties": {"change of volume": {"bar": "missed, with an error in an additive's effect of 1.01 percentage points in alloys with Fe or Co, the only ones that missed, against a bar of 1 and 1.7 for predicting no change", "least_change_taken_as_resolved": "2.2 percentage points"}, "heat of reaction": {"bar": "missed, with an error in a change of 11 kJ for each mole of atoms, against a bar of 8 and 27 for predicting no change", "least_change_taken_as_resolved": "11.1 kJ/mol of atoms"}}}, "warnings": "The compound is in the lowest of the ordered structures that were tried, which isn't always the one that is known, and it may form only when hot or under pressure. Most measured compounds of Cu, Ni, Fe and Co give out more heat than is calculated, so a positive heat needn't mean that one doesn't form. The rivals are the elements and a list of binary compounds, calculated in the same way, with no solid solutions or ternary compounds. Phonons aren't tested.", "volume_change_on_forming_from_the_solid_elements_percent": -5.98, "heat_of_formation_kJ_per_mole_of_atoms": -80.86, "energy_above_its_rivals_kJ_per_mole_of_atoms": -5.21, "rivals_lowest_mixture_by_shares_of_the_atoms": {"Pd5Al": 0.2, "Pd5Al3": 0.8}, "largest_move_of_an_atom_on_relaxing_angstrom": 0.03, "largest_strain_of_the_cells_shape_percent": 0.2, "passes_the_test_of_stability": true, "test_of_stability": "On relaxing, no atom moves by over 0.6 Å and the cell's shape strains by at most 12%. The crystal also lies at most 5 kJ for each mole of atoms above its rivals, or, if the compound without additives already lies above its own rivals, at most 5 kJ more than that.", "volume_cubic_angstrom_per_atom": 14.34, "density_g_per_cm3": 9.257, "structure_before_relaxing": {"cell_angstrom": [[5.4678, 0.0, 0.0], [0.0, 4.1039, 0.0], [0.0, 0.0, 7.8671]], "symbols": ["Al", "Al", "Al", "Al", "Pd", "Pd", "Pd", "Pd", "Pd", "Pd", "Pd", "Pd"], "fractional_positions": [[0.30032, 0.75, 0.3923], [0.69968, 0.25, 0.6077], [0.80032, 0.75, 0.1077], [0.19968, 0.25, 0.8923], [0.95972, 0.75, 0.78999], [0.04028, 0.25, 0.21001], [0.45972, 0.75, 0.71001], [0.54028, 0.25, 0.28999], [0.83353, 0.75, 0.43451], [0.16647, 0.25, 0.56549], [0.33353, 0.75, 0.06549], [0.66647, 0.25, 0.93451]]}, "structure_after_relaxing": {"cell_angstrom": [[5.423, 0.0, 0.0], [0.0, 4.0759, 0.0], [0.0, 0.0, 7.7851]], "symbols": ["Al", "Al", "Al", "Al", "Pd", "Pd", "Pd", "Pd", "Pd", "Pd", "Pd", "Pd"], "fractional_positions": [[0.30492, 0.75, 0.39537], [0.69508, 0.25, 0.60463], [0.80492, 0.75, 0.10463], [0.19508, 0.25, 0.89537], [0.95812, 0.75, 0.78844], [0.04188, 0.25, 0.21156], [0.45812, 0.75, 0.71156], [0.54188, 0.25, 0.28844], [0.83492, 0.75, 0.43319], [0.16508, 0.25, 0.56681], [0.33492, 0.75, 0.06681], [0.66508, 0.25, 0.93319]]}, "unused_percentage": "Where the design's additive is \"none\", nothing is added, and the percentage beside it has no effect.", "run_times": ["r²SCAN relaxation of the cell, 2 runs (12 atoms): 32 to 43 s each on 16 vCPUs (AMD EPYC).", "r²SCAN bands in the DFT code (12 atoms): 34 s on 16 vCPUs (Intel Xeon)."]}